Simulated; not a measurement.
{"material": "amorphous Ba₀.₆Al₀.₄O₁.₂ on GaN", "family": "amorphous insulators on GaN and silicon carbide", "design": {"channel": "GaN", "host": "Ba", "guest": "Al", "share": 0.4, "nitrogen": 0}, "what": "one periodic stack of amorphous Ba₀.₆Al₀.₄O₁.₂ and GaN(0001), with two interfaces", "formula": "Al20Ba30Ga120H18N120O69", "method": "Quenched from the melt with the learned potential PET-MAD, and partly relaxed in r²SCAN with the channel's inner planes held. The barriers use this stack's line-up, HSE06 edges for the channel, and dielectric-dependent PBE0 edges for the vibrating glass. The channel is two mirrored halves, whose backs are capped with hydrogen and face each other across a gap.", "check_against_measurements": {"summary": "Barriers for holes were compared with 18 photoemission values from three groups, mostly of simple oxides on GaN. A change of insulator within one group's values was 0.63 eV off, against 1.03 eV for predicting no change, but among the metal oxides alone it was hardly better than predicting no change. Barriers for electrons failed the same check (1.6 eV off, no better than no change), and oxynitrides, the interface's own dipole and the other properties are unchecked.", "properties": {"barrier for holes": {"bar": "missed, with an error in a change of 0.63 eV, where 0.5 was allowed and predicting no change gives 1.03", "least_change_taken_as_resolved": "0.65 eV"}}, "failed": {"barrier for electrons": "an error in a change of 1.63 eV, against a bar of 0.50 and 1.60 for predicting no change"}}, "caveats": ["The hybrid's gaps of these glasses can miss those of real films by about 2 eV either way. Silica's is 9.9 eV against a measured 8.9 (Afanas'ev and Stesmans, 2000), and MgO's barriers on GaN are 2.3 eV for holes and 0.1 for electrons, against a measured 1.2 and 2.8 (Supardan and colleagues, 2019)."], "caution": "Some of these results are doubtful; see the notes after them.", "quench_ps": 13.8, "barriers_ev": {"electrons": 1.619, "holes": 0.586}, "r2scan_gap_at_one_k_point_ev": 1.539, "largest_force_left_ev_angstrom": 0.132, "structure_from_learned_potential": {"lattice_angstrom": [[9.567, 5.524, 0.0], [-9.567, 5.524, 0.0], [0.0, 0.0, 53.512]], "sites_fractional": [["Ga", 0.9955, 0.4972, 0.5254], ["Ga", 0.1627, 0.8304, 0.5272], ["Ga", 0.9997, 0.0037, 0.5261], ["Ga", 0.1646, 0.3385, 0.527], ["Ga", 0.3386, 0.6897, 0.5229], ["Ga", 0.3441, 0.1666, 0.5277], ["Ga", 0.5017, 0.5028, 0.5236], ["Ga", 0.6676, 0.8357, 0.5218], ["Ga", 0.4781, 0.976, 0.5257], ["Ga", 0.6579, 0.3252, 0.5157], ["Ga", 0.8328, 0.6697, 0.523], ["Ga", 0.8293, 0.1648, 0.5239], ["N", 0.1586, 0.6642, 0.5129], ["N", 0.3249, 0.995, 0.5129], ["N", 0.1737, 0.1725, 0.5156], ["N", 0.3336, 0.5094, 0.5147], ["N", 0.5074, 0.8375, 0.5089], ["N", 0.4954, 0.3346, 0.511], ["N", 0.6676, 0.6667, 0.511], ["N", 0.8361, 0.0034, 0.5119], ["N", 0.6538, 0.1542, 0.5132], ["N", 0.8282, 0.4977, 0.5127], ["N", 0.9995, 0.8352, 0.5127], ["N", 0.9973, 0.3332, 0.5122], ["Ga", 0.1653, 0.6671, 0.4762], ["Ga", 0.3319, 0.9992, 0.4766], ["Ga", 0.1679, 0.1676, 0.4776], ["Ga", 0.3325, 0.5013, 0.4768], ["Ga", 0.5009, 0.834, 0.4741], ["Ga", 0.4961, 0.333, 0.4746], ["Ga", 0.6668, 0.6667, 0.4751], ["Ga", 0.8346, 0.0003, 0.4757], ["Ga", 0.6649, 0.1612, 0.4754], ["Ga", 0.8355, 0.5023, 0.4751], ["Ga", 0.0014, 0.8349, 0.4763], ["Ga", 0.0005, 0.3336, 0.4761], ["N", 0.0, 0.5, 0.4638], ["N", 0.1667, 0.8333, 0.4638], ["N", 0.0, 0.0, 0.4638], ["N", 0.1667, 0.3333, 0.4638], ["N", 0.3333, 0.6667, 0.4638], ["N", 0.3333, 0.1667, 0.4638], ["N", 0.5, 0.5, 0.4638], ["N", 0.6667, 0.8333, 0.4638], ["N", 0.5, 0.0, 0.4638], ["N", 0.6667, 0.3333, 0.4638], ["N", 0.8333, 0.6667, 0.4638], ["N", 0.8333, 0.1667, 0.4638], ["Ga", 0.0, 0.5, 0.4273], ["Ga", 0.1667, 0.8333, 0.4273], ["Ga", 0.0, 0.0, 0.4273], ["Ga", 0.1667, 0.3333, 0.4273], ["Ga", 0.3333, 0.6667, 0.4273], ["Ga", 0.3333, 0.1667, 0.4273], ["Ga", 0.5, 0.5, 0.4273], ["Ga", 0.6667, 0.8333, 0.4273], ["Ga", 0.5, 0.0, 0.4273], ["Ga", 0.6667, 0.3333, 0.4273], ["Ga", 0.8333, 0.6667, 0.4273], ["Ga", 0.8333, 0.1667, 0.4273], ["N", 0.1667, 0.6667, 0.4153], ["N", 0.3333, 1.0, 0.4153], ["N", 0.1667, 0.1667, 0.4153], ["N", 0.3333, 0.5, 0.4153], ["N", 0.5, 0.8333, 0.4153], ["N", 0.5, 0.3333, 0.4153], ["N", 0.6667, 0.6667, 0.4153], ["N", 0.8333, 1.0, 0.4153], ["N", 0.6667, 0.1667, 0.4153], ["N", 0.8333, 0.5, 0.4153], ["N", 0.0, 0.8333, 0.4153], ["N", 1.0, 0.3333, 0.4153], ["Ga", 0.1667, 0.6667, 0.3787], ["Ga", 0.3333, 1.0, 0.3787], ["Ga", 0.1667, 0.1667, 0.3787], ["Ga", 0.3333, 0.5, 0.3787], ["Ga", 0.5, 0.8333, 0.3787], ["Ga", 0.5, 0.3333, 0.3787], ["Ga", 0.6667, 0.6667, 0.3787], ["Ga", 0.8333, 1.0, 0.3787], ["Ga", 0.6667, 0.1667, 0.3787], ["Ga", 0.8333, 0.5, 0.3787], ["Ga", 0.0, 0.8333, 0.3787], ["Ga", 1.0, 0.3333, 0.3787], ["N", 0.0, 0.5, 0.3668], ["N", 0.1667, 0.8333, 0.3668], ["N", 0.0, 0.0, 0.3668], ["N", 0.1667, 0.3333, 0.3668], ["N", 0.3333, 0.6667, 0.3668], ["N", 0.3333, 0.1667, 0.3668], ["N", 0.5, 0.5, 0.3668], ["N", 0.6667, 0.8333, 0.3668], ["N", 0.5, 0.0, 0.3668], ["N", 0.6667, 0.3333, 0.3668], ["N", 0.8333, 0.6667, 0.3668], ["N", 0.8333, 0.1667, 0.3668], ["Ga", 0.0, 0.5, 0.3302], ["Ga", 0.1667, 0.8333, 0.3302], ["Ga", 0.0, 0.0, 0.3302], ["Ga", 0.1667, 0.3333, 0.3302], ["Ga", 0.3333, 0.6667, 0.3302], ["Ga", 0.3333, 0.1667, 0.3302], ["Ga", 0.5, 0.5, 0.3302], ["Ga", 0.6667, 0.8333, 0.3302], ["Ga", 0.5, 0.0, 0.3302], ["Ga", 0.6667, 0.3333, 0.3302], ["Ga", 0.8333, 0.6667, 0.3302], ["Ga", 0.8333, 0.1667, 0.3302], ["N", 0.1667, 0.6667, 0.3182], ["N", 0.3333, 1.0, 0.3182], ["N", 0.1667, 0.1667, 0.3182], ["N", 0.3333, 0.5, 0.3182], ["N", 0.5, 0.8333, 0.3182], ["N", 0.5, 0.3333, 0.3182], ["N", 0.6667, 0.6667, 0.3182], ["N", 0.8333, 1.0, 0.3182], ["N", 0.6667, 0.1667, 0.3182], ["N", 0.8333, 0.5, 0.3182], ["N", 0.0, 0.8333, 0.3182], ["N", 1.0, 0.3333, 0.3182], ["H", 0.3333, 1.0, 0.2992], ["H", 0.1667, 0.1667, 0.2992], ["H", 0.3333, 0.5, 0.2992], ["H", 0.5, 0.8333, 0.2992], ["H", 0.6667, 0.6667, 0.2992], ["H", 0.6667, 0.1667, 0.2992], ["H", 0.8333, 0.5, 0.2992], ["H", 0.0, 0.8333, 0.2992], ["H", 1.0, 0.3333, 0.2992], ["Ga", 0.0024, 0.4992, 0.0055], ["Ga", 0.1656, 0.835, 0.9973], ["Ga", 0.9948, 0.9965, 0.9992], ["Ga", 0.1855, 0.3331, 0.0008], ["Ga", 0.3337, 0.6665, 0.9972], ["Ga", 0.3325, 0.1806, 0.002], ["Ga", 0.4861, 0.4871, 0.0026], ["Ga", 0.6625, 0.8304, 0.9998], ["Ga", 0.4993, 0.0006, 0.0006], ["Ga", 0.6639, 0.3285, 0.9983], ["Ga", 0.8305, 0.6651, 0.9977], ["Ga", 0.8309, 0.1634, 0.998], ["N", 0.1678, 0.6692, 0.0113], ["N", 0.3316, 0.0064, 0.0105], ["N", 0.1573, 0.1581, 0.0134], ["N", 0.3321, 0.5056, 0.0136], ["N", 0.4961, 0.8322, 0.0116], ["N", 0.5067, 0.3336, 0.0136], ["N", 0.6595, 0.6583, 0.0113], ["N", 0.83, 0.9996, 0.0119], ["N", 0.6683, 0.1667, 0.012], ["N", 0.8321, 0.497, 0.0105], ["N", 0.9989, 0.8305, 0.0111], ["N", 0.0074, 0.331, 0.0094], ["Ga", 0.1694, 0.6694, 0.0484], ["Ga", 0.3329, 0.0005, 0.0479], ["Ga", 0.1646, 0.1646, 0.0493], ["Ga", 0.3333, 0.5016, 0.0493], ["Ga", 0.4997, 0.8327, 0.048], ["Ga", 0.5015, 0.3334, 0.0495], ["Ga", 0.6662, 0.6661, 0.048], ["Ga", 0.8331, 0.0, 0.0481], ["Ga", 0.667, 0.1667, 0.0482], ["Ga", 0.831, 0.5, 0.0483], ["Ga", 0.0004, 0.8332, 0.0476], ["Ga", 0.0006, 0.3307, 0.0484], ["N", 0.0, 0.5, 0.0605], ["N", 0.1667, 0.8333, 0.0605], ["N", 0.0, 0.0, 0.0605], ["N", 0.1667, 0.3333, 0.0605], ["N", 0.3333, 0.6667, 0.0605], ["N", 0.3333, 0.1667, 0.0605], ["N", 0.5, 0.5, 0.0605], ["N", 0.6667, 0.8333, 0.0605], ["N", 0.5, 0.0, 0.0605], ["N", 0.6667, 0.3333, 0.0605], ["N", 0.8333, 0.6667, 0.0605], ["N", 0.8333, 0.1667, 0.0605], ["Ga", 0.0, 0.5, 0.0971], ["Ga", 0.1667, 0.8333, 0.0971], ["Ga", 0.0, 0.0, 0.0971], ["Ga", 0.1667, 0.3333, 0.0971], ["Ga", 0.3333, 0.6667, 0.0971], ["Ga", 0.3333, 0.1667, 0.0971], ["Ga", 0.5, 0.5, 0.0971], ["Ga", 0.6667, 0.8333, 0.0971], ["Ga", 0.5, 0.0, 0.0971], ["Ga", 0.6667, 0.3333, 0.0971], ["Ga", 0.8333, 0.6667, 0.0971], ["Ga", 0.8333, 0.1667, 0.0971], ["N", 0.1667, 0.6667, 0.109], ["N", 0.3333, 1.0, 0.109], ["N", 0.1667, 0.1667, 0.109], ["N", 0.3333, 0.5, 0.109], ["N", 0.5, 0.8333, 0.109], ["N", 0.5, 0.3333, 0.109], ["N", 0.6667, 0.6667, 0.109], ["N", 0.8333, 1.0, 0.109], ["N", 0.6667, 0.1667, 0.109], ["N", 0.8333, 0.5, 0.109], ["N", 0.0, 0.8333, 0.109], ["N", 1.0, 0.3333, 0.109], ["Ga", 0.1667, 0.6667, 0.1456], ["Ga", 0.3333, 1.0, 0.1456], ["Ga", 0.1667, 0.1667, 0.1456], ["Ga", 0.3333, 0.5, 0.1456], ["Ga", 0.5, 0.8333, 0.1456], ["Ga", 0.5, 0.3333, 0.1456], ["Ga", 0.6667, 0.6667, 0.1456], ["Ga", 0.8333, 1.0, 0.1456], ["Ga", 0.6667, 0.1667, 0.1456], ["Ga", 0.8333, 0.5, 0.1456], ["Ga", 0.0, 0.8333, 0.1456], ["Ga", 1.0, 0.3333, 0.1456], ["N", 0.0, 0.5, 0.1576], ["N", 0.1667, 0.8333, 0.1576], ["N", 0.0, 0.0, 0.1576], ["N", 0.1667, 0.3333, 0.1576], ["N", 0.3333, 0.6667, 0.1576], ["N", 0.3333, 0.1667, 0.1576], ["N", 0.5, 0.5, 0.1576], ["N", 0.6667, 0.8333, 0.1576], ["N", 0.5, 0.0, 0.1576], ["N", 0.6667, 0.3333, 0.1576], ["N", 0.8333, 0.6667, 0.1576], ["N", 0.8333, 0.1667, 0.1576], ["Ga", 0.0, 0.5, 0.1941], ["Ga", 0.1667, 0.8333, 0.1941], ["Ga", 0.0, 0.0, 0.1941], ["Ga", 0.1667, 0.3333, 0.1941], ["Ga", 0.3333, 0.6667, 0.1941], ["Ga", 0.3333, 0.1667, 0.1941], ["Ga", 0.5, 0.5, 0.1941], ["Ga", 0.6667, 0.8333, 0.1941], ["Ga", 0.5, 0.0, 0.1941], ["Ga", 0.6667, 0.3333, 0.1941], ["Ga", 0.8333, 0.6667, 0.1941], ["Ga", 0.8333, 0.1667, 0.1941], ["N", 0.1667, 0.6667, 0.2061], ["N", 0.3333, 1.0, 0.2061], ["N", 0.1667, 0.1667, 0.2061], ["N", 0.3333, 0.5, 0.2061], ["N", 0.5, 0.8333, 0.2061], ["N", 0.5, 0.3333, 0.2061], ["N", 0.6667, 0.6667, 0.2061], ["N", 0.8333, 1.0, 0.2061], ["N", 0.6667, 0.1667, 0.2061], ["N", 0.8333, 0.5, 0.2061], ["N", 0.0, 0.8333, 0.2061], ["N", 1.0, 0.3333, 0.2061], ["H", 0.3333, 1.0, 0.2252], ["H", 0.1667, 0.1667, 0.2252], ["H", 0.3333, 0.5, 0.2252], ["H", 0.5, 0.8333, 0.2252], ["H", 0.6667, 0.6667, 0.2252], ["H", 0.6667, 0.1667, 0.2252], ["H", 0.8333, 0.5, 0.2252], ["H", 0.0, 0.8333, 0.2252], ["H", 1.0, 0.3333, 0.2252], ["O", 0.9759, 0.9817, 0.56], ["Ba", 0.6126, 0.4292, 0.7226], ["O", 0.9369, 0.3148, 0.6025], ["Al", 0.666, 0.6761, 0.5679], ["O", 0.0421, 0.4103, 0.8291], ["O", 0.5717, 0.0256, 0.6691], ["Ba", 0.3193, 0.9973, 0.5933], ["Al", 0.6528, 0.1635, 0.9525], ["O", 0.9467, 0.3295, 0.663], ["Ba", 0.0296, 0.6054, 0.6037], ["Ba", 0.9877, 0.9018, 0.7086], ["O", 0.3651, 0.0691, 0.9284], ["Al", 0.1483, 0.4559, 0.8568], ["Al", 0.2539, 0.8945, 0.7304], ["O", 0.8271, 0.8691, 0.9224], ["O", 0.751, 0.3178, 0.7586], ["O", 0.9854, 0.6202, 0.9058], ["Al", 0.8378, 0.8376, 0.9542], ["Ba", 0.8586, 0.1099, 0.6832], ["Ba", 0.5689, 0.045, 0.7706], ["O", 0.9965, 0.8308, 0.6584], ["O", 0.1088, 0.1504, 0.687], ["Ba", 0.7195, 0.6792, 0.6378], ["Al", 0.4753, 0.6135, 0.7501], ["O", 0.3475, 0.4776, 0.9115], ["Al", 0.2302, 0.3578, 0.8902], ["O", 0.1961, 0.8304, 0.964], ["O", 0.3933, 0.9753, 0.7092], ["O", 0.6452, 0.8093, 0.5553], ["Ba", 0.9337, 0.128, 0.9268], ["O", 0.2636, 0.588, 0.6749], ["Ba", 0.4171, 0.8928, 0.8399], ["O", 0.2714, 0.3961, 0.8566], ["Al", 0.5452, 0.1116, 0.695], ["O", 0.3037, 0.835, 0.7568], ["O", 0.4095, 0.048, 0.8094], ["O", 0.514, 0.771, 0.6468], ["O", 0.1137, 0.7445, 0.715], ["O", 0.2446, 0.6582, 0.8011], ["O", 0.6268, 0.6867, 0.5985], ["O", 0.8252, 0.6811, 0.5593], ["O", 0.8587, 0.6739, 0.7417], ["O", 0.555, 0.5555, 0.7723], ["O", 0.6276, 0.2987, 0.9646], ["Ba", 0.6768, 0.3821, 0.5762], ["Ba", 0.1841, 0.9849, 0.7888], ["Al", 0.1142, 0.5967, 0.8238], ["O", 0.1503, 0.2021, 0.8007], ["Ba", 0.5255, 0.7299, 0.9298], ["O", 0.8853, 0.468, 0.7145], ["Ba", 0.9465, 0.0744, 0.829], ["O", 0.8853, 0.8196, 0.8085], ["Al", 0.8242, 0.3022, 0.7298], ["O", 0.6846, 0.8315, 0.9664], ["O", 0.8592, 0.6936, 0.8613], ["O", 0.1927, 0.0783, 0.6268], ["O", 0.332, 0.6379, 0.9643], ["O", 0.08, 0.3845, 0.8866], ["O", 0.8966, 0.9961, 0.6331], ["O", 0.1437, 0.3646, 0.5607], ["Al", 0.3267, 0.6649, 0.6455], ["Ba", 0.2732, 0.074, 0.6699], ["O", 0.9829, 0.9985, 0.9651], ["O", 0.5048, 0.0068, 0.9658], ["Ba", 0.981, 0.3023, 0.7788], ["O", 0.3868, 0.8571, 0.92], ["O", 0.1847, 0.186, 0.8964], ["O", 0.5301, 0.253, 0.6848], ["O", 0.0455, 0.58, 0.7612], ["Al", 0.3474, 0.9292, 0.9474], ["Ba", 0.3707, 0.6066, 0.5804], ["Ba", 0.333, 0.4496, 0.8042], ["O", 0.9918, 0.6482, 0.8203], ["Ba", 0.1939, 0.3821, 0.7091], ["O", 0.376, 0.8227, 0.5501], ["O", 0.955, 0.2567, 0.7316], ["O", 0.6432, 0.1326, 0.92], ["Ba", 0.4195, 0.3129, 0.9352], ["O", 0.4506, 0.055, 0.8756], ["O", 0.4312, 0.1732, 0.5574], ["Al", 0.9549, 0.774, 0.8346], ["O", 0.1215, 0.8226, 0.5611], ["O", 0.9813, 0.8258, 0.6043], ["Ba", 0.4704, 0.7773, 0.7012], ["O", 0.3307, 0.3271, 0.9788], ["O", 0.2427, 0.5544, 0.6205], ["Ba", 0.3107, 0.1564, 0.8546], ["O", 0.2059, 0.6358, 0.8528], ["Al", 0.9773, 0.6164, 0.7342], ["Ba", 0.0366, 0.5959, 0.6734], ["Ba", 0.7283, 0.2728, 0.6399], ["O", 0.6873, 0.1594, 0.7143], ["O", 0.1006, 0.9384, 0.8434], ["Ba", 0.1033, 0.2821, 0.6323], ["O", 0.7734, 0.4908, 0.6177], ["Al", 0.9744, 0.3284, 0.5707], ["O", 0.7866, 0.06, 0.7929], ["O", 0.2957, 0.5549, 0.7584], ["Ba", 0.1609, 0.5893, 0.9261], ["O", 0.1812, 0.997, 0.7384], ["O", 0.5676, 0.798, 0.7467], ["Ba", 0.7926, 0.5455, 0.7851], ["O", 0.8323, 0.6852, 0.9643], ["O", 0.9637, 0.4768, 0.5596], ["O", 0.465, 0.5436, 0.7198], ["O", 0.8291, 0.1812, 0.5576], ["O", 0.5351, 0.5098, 0.5575], ["O", 0.8129, 0.184, 0.9641], ["Al", 0.4962, 0.9237, 0.642], ["Ba", 0.0203, 0.8522, 0.8972], ["Al", 0.4712, 0.035, 0.907], ["O", 0.56, 0.0326, 0.6159], ["Al", 0.227, 0.6629, 0.7683], ["O", 0.3079, 0.8187, 0.6412], ["Ba", 0.7881, 0.8613, 0.7694], ["Al", 0.9793, 0.838, 0.5718], ["Ba", 0.7588, 0.9936, 0.5932], ["Ba", 0.8508, 0.4778, 0.8748], ["Al", 0.0201, 0.9386, 0.6312]]}, "structure_after_r2scan": {"lattice_angstrom": [[9.567, 5.524, 0.0], [-9.567, 5.524, 0.0], [0.0, 0.0, 53.512]], "sites_fractional": [["Ga", 0.9962, 0.4967, 0.5258], ["Ga", 0.1626, 0.8301, 0.527], ["Ga", 1.0, 0.0028, 0.5265], ["Ga", 0.1654, 0.3384, 0.527], ["Ga", 0.3397, 0.6897, 0.5234], ["Ga", 0.3447, 0.1651, 0.5276], ["Ga", 0.5018, 0.5027, 0.5237], ["Ga", 0.6679, 0.8358, 0.5221], ["Ga", 0.4797, 0.9769, 0.5261], ["Ga", 0.6584, 0.3251, 0.5165], ["Ga", 0.8331, 0.6696, 0.5231], ["Ga", 0.8304, 0.1642, 0.5241], ["N", 0.1598, 0.6641, 0.5131], ["N", 0.3262, 0.994, 0.5128], ["N", 0.174, 0.1717, 0.5157], ["N", 0.3342, 0.5095, 0.5147], ["N", 0.5075, 0.8376, 0.5091], ["N", 0.4959, 0.3344, 0.5112], ["N", 0.668, 0.6667, 0.511], ["N", 0.8369, 0.0028, 0.512], ["N", 0.6554, 0.1549, 0.5133], ["N", 0.8292, 0.4977, 0.5128], ["N", 0.9995, 0.8349, 0.5126], ["N", 0.9979, 0.3331, 0.5122], ["Ga", 0.1655, 0.667, 0.4764], ["Ga", 0.3321, 0.999, 0.4766], ["Ga", 0.1679, 0.1674, 0.4777], ["Ga", 0.3326, 0.5015, 0.4769], ["Ga", 0.501, 0.8341, 0.4743], ["Ga", 0.4964, 0.333, 0.4749], ["Ga", 0.6669, 0.6669, 0.4753], ["Ga", 0.8347, 0.0003, 0.4759], ["Ga", 0.6648, 0.1612, 0.4757], ["Ga", 0.8354, 0.5021, 0.4754], ["Ga", 0.0012, 0.8349, 0.4764], ["Ga", 0.0005, 0.3337, 0.4762], ["N", 0.0, 0.5, 0.4638], ["N", 0.1667, 0.8333, 0.4638], ["N", 0.0, 0.0, 0.4638], ["N", 0.1667, 0.3333, 0.4638], ["N", 0.3333, 0.6667, 0.4638], ["N", 0.3333, 0.1667, 0.4638], ["N", 0.5, 0.5, 0.4638], ["N", 0.6667, 0.8333, 0.4638], ["N", 0.5, 0.0, 0.4638], ["N", 0.6667, 0.3333, 0.4638], ["N", 0.8333, 0.6667, 0.4638], ["N", 0.8333, 0.1667, 0.4638], ["Ga", 0.0, 0.5, 0.4273], ["Ga", 0.1667, 0.8333, 0.4273], ["Ga", 0.0, 0.0, 0.4273], ["Ga", 0.1667, 0.3333, 0.4273], ["Ga", 0.3333, 0.6667, 0.4273], ["Ga", 0.3333, 0.1667, 0.4273], ["Ga", 0.5, 0.5, 0.4273], ["Ga", 0.6667, 0.8333, 0.4273], ["Ga", 0.5, 0.0, 0.4273], ["Ga", 0.6667, 0.3333, 0.4273], ["Ga", 0.8333, 0.6667, 0.4273], ["Ga", 0.8333, 0.1667, 0.4273], ["N", 0.1667, 0.6667, 0.4153], ["N", 0.3333, 1.0, 0.4153], ["N", 0.1667, 0.1667, 0.4153], ["N", 0.3333, 0.5, 0.4153], ["N", 0.5, 0.8333, 0.4153], ["N", 0.5, 0.3333, 0.4153], ["N", 0.6667, 0.6667, 0.4153], ["N", 0.8333, 1.0, 0.4153], ["N", 0.6667, 0.1667, 0.4153], ["N", 0.8333, 0.5, 0.4153], ["N", 0.0, 0.8333, 0.4153], ["N", 1.0, 0.3333, 0.4153], ["Ga", 0.1667, 0.6667, 0.3787], ["Ga", 0.3333, 1.0, 0.3787], ["Ga", 0.1667, 0.1667, 0.3787], ["Ga", 0.3333, 0.5, 0.3787], ["Ga", 0.5, 0.8333, 0.3787], ["Ga", 0.5, 0.3333, 0.3787], ["Ga", 0.6667, 0.6667, 0.3787], ["Ga", 0.8333, 1.0, 0.3787], ["Ga", 0.6667, 0.1667, 0.3787], ["Ga", 0.8333, 0.5, 0.3787], ["Ga", 0.0, 0.8333, 0.3787], ["Ga", 1.0, 0.3333, 0.3787], ["N", 0.0, 0.5, 0.3668], ["N", 0.1667, 0.8333, 0.3668], ["N", 0.0, 0.0, 0.3668], ["N", 0.1667, 0.3333, 0.3668], ["N", 0.3333, 0.6667, 0.3668], ["N", 0.3333, 0.1667, 0.3668], ["N", 0.5, 0.5, 0.3668], ["N", 0.6667, 0.8333, 0.3668], ["N", 0.5, 0.0, 0.3668], ["N", 0.6667, 0.3333, 0.3668], ["N", 0.8333, 0.6667, 0.3668], ["N", 0.8333, 0.1667, 0.3668], ["Ga", 0.0, 0.5, 0.3302], ["Ga", 0.1667, 0.8333, 0.3302], ["Ga", 0.0, 0.0, 0.3302], ["Ga", 0.1667, 0.3333, 0.3302], ["Ga", 0.3333, 0.6667, 0.3302], ["Ga", 0.3333, 0.1667, 0.3302], ["Ga", 0.5, 0.5, 0.3302], ["Ga", 0.6667, 0.8333, 0.3302], ["Ga", 0.5, 0.0, 0.3302], ["Ga", 0.6667, 0.3333, 0.3302], ["Ga", 0.8333, 0.6667, 0.3302], ["Ga", 0.8333, 0.1667, 0.3302], ["N", 0.1667, 0.6667, 0.3182], ["N", 0.3333, 1.0, 0.3182], ["N", 0.1667, 0.1667, 0.3182], ["N", 0.3333, 0.5, 0.3182], ["N", 0.5, 0.8333, 0.3182], ["N", 0.5, 0.3333, 0.3182], ["N", 0.6667, 0.6667, 0.3182], ["N", 0.8333, 1.0, 0.3182], ["N", 0.6667, 0.1667, 0.3182], ["N", 0.8333, 0.5, 0.3182], ["N", 0.0, 0.8333, 0.3182], ["N", 1.0, 0.3333, 0.3182], ["H", 0.3333, 1.0, 0.2992], ["H", 0.1667, 0.1667, 0.2992], ["H", 0.3333, 0.5, 0.2992], ["H", 0.5, 0.8333, 0.2992], ["H", 0.6667, 0.6667, 0.2992], ["H", 0.6667, 0.1667, 0.2992], ["H", 0.8333, 0.5, 0.2992], ["H", 0.0, 0.8333, 0.2992], ["H", 1.0, 0.3333, 0.2992], ["Ga", 0.0041, 0.5008, 0.0054], ["Ga", 0.1685, 0.8356, 0.9973], ["Ga", 0.9985, 0.9992, 0.9992], ["Ga", 0.1873, 0.3346, 0.001], ["Ga", 0.3367, 0.6667, 0.9974], ["Ga", 0.3347, 0.1818, 0.002], ["Ga", 0.4875, 0.4881, 0.0022], ["Ga", 0.6652, 0.8324, 0.9993], ["Ga", 0.5014, 0.0015, 0.0011], ["Ga", 0.6653, 0.3294, 0.9986], ["Ga", 0.8331, 0.668, 0.9976], ["Ga", 0.8334, 0.1647, 0.9985], ["N", 0.1702, 0.6698, 0.0113], ["N", 0.3336, 0.0075, 0.0106], ["N", 0.1604, 0.1604, 0.0136], ["N", 0.3342, 0.5058, 0.0139], ["N", 0.499, 0.8334, 0.0117], ["N", 0.5084, 0.335, 0.0137], ["N", 0.6612, 0.6598, 0.011], ["N", 0.8328, 0.0007, 0.012], ["N", 0.6703, 0.1679, 0.0123], ["N", 0.8339, 0.4989, 0.0105], ["N", 0.0021, 0.8324, 0.0111], ["N", 0.0092, 0.3328, 0.0097], ["Ga", 0.1697, 0.6695, 0.0483], ["Ga", 0.333, 0.0008, 0.0478], ["Ga", 0.1648, 0.1648, 0.0493], ["Ga", 0.3336, 0.5017, 0.0494], ["Ga", 0.5002, 0.8328, 0.048], ["Ga", 0.5016, 0.3337, 0.0494], ["Ga", 0.6661, 0.6661, 0.0477], ["Ga", 0.8332, 1.0, 0.048], ["Ga", 0.6671, 0.1668, 0.0483], ["Ga", 0.8311, 0.5002, 0.0481], ["Ga", 0.0008, 0.8335, 0.0475], ["Ga", 0.001, 0.331, 0.0483], ["N", 0.0, 0.5, 0.0605], ["N", 0.1667, 0.8333, 0.0605], ["N", 0.0, 0.0, 0.0605], ["N", 0.1667, 0.3333, 0.0605], ["N", 0.3333, 0.6667, 0.0605], ["N", 0.3333, 0.1667, 0.0605], ["N", 0.5, 0.5, 0.0605], ["N", 0.6667, 0.8333, 0.0605], ["N", 0.5, 0.0, 0.0605], ["N", 0.6667, 0.3333, 0.0605], ["N", 0.8333, 0.6667, 0.0605], ["N", 0.8333, 0.1667, 0.0605], ["Ga", 0.0, 0.5, 0.0971], ["Ga", 0.1667, 0.8333, 0.0971], ["Ga", 0.0, 0.0, 0.0971], ["Ga", 0.1667, 0.3333, 0.0971], ["Ga", 0.3333, 0.6667, 0.0971], ["Ga", 0.3333, 0.1667, 0.0971], ["Ga", 0.5, 0.5, 0.0971], ["Ga", 0.6667, 0.8333, 0.0971], ["Ga", 0.5, 0.0, 0.0971], ["Ga", 0.6667, 0.3333, 0.0971], ["Ga", 0.8333, 0.6667, 0.0971], ["Ga", 0.8333, 0.1667, 0.0971], ["N", 0.1667, 0.6667, 0.109], ["N", 0.3333, 1.0, 0.109], ["N", 0.1667, 0.1667, 0.109], ["N", 0.3333, 0.5, 0.109], ["N", 0.5, 0.8333, 0.109], ["N", 0.5, 0.3333, 0.109], ["N", 0.6667, 0.6667, 0.109], ["N", 0.8333, 1.0, 0.109], ["N", 0.6667, 0.1667, 0.109], ["N", 0.8333, 0.5, 0.109], ["N", 0.0, 0.8333, 0.109], ["N", 1.0, 0.3333, 0.109], ["Ga", 0.1667, 0.6667, 0.1456], ["Ga", 0.3333, 1.0, 0.1456], ["Ga", 0.1667, 0.1667, 0.1456], ["Ga", 0.3333, 0.5, 0.1456], ["Ga", 0.5, 0.8333, 0.1456], ["Ga", 0.5, 0.3333, 0.1456], ["Ga", 0.6667, 0.6667, 0.1456], ["Ga", 0.8333, 1.0, 0.1456], ["Ga", 0.6667, 0.1667, 0.1456], ["Ga", 0.8333, 0.5, 0.1456], ["Ga", 0.0, 0.8333, 0.1456], ["Ga", 1.0, 0.3333, 0.1456], ["N", 0.0, 0.5, 0.1576], ["N", 0.1667, 0.8333, 0.1576], ["N", 0.0, 0.0, 0.1576], ["N", 0.1667, 0.3333, 0.1576], ["N", 0.3333, 0.6667, 0.1576], ["N", 0.3333, 0.1667, 0.1576], ["N", 0.5, 0.5, 0.1576], ["N", 0.6667, 0.8333, 0.1576], ["N", 0.5, 0.0, 0.1576], ["N", 0.6667, 0.3333, 0.1576], ["N", 0.8333, 0.6667, 0.1576], ["N", 0.8333, 0.1667, 0.1576], ["Ga", 0.0, 0.5, 0.1941], ["Ga", 0.1667, 0.8333, 0.1941], ["Ga", 0.0, 0.0, 0.1941], ["Ga", 0.1667, 0.3333, 0.1941], ["Ga", 0.3333, 0.6667, 0.1941], ["Ga", 0.3333, 0.1667, 0.1941], ["Ga", 0.5, 0.5, 0.1941], ["Ga", 0.6667, 0.8333, 0.1941], ["Ga", 0.5, 0.0, 0.1941], ["Ga", 0.6667, 0.3333, 0.1941], ["Ga", 0.8333, 0.6667, 0.1941], ["Ga", 0.8333, 0.1667, 0.1941], ["N", 0.1667, 0.6667, 0.2061], ["N", 0.3333, 1.0, 0.2061], ["N", 0.1667, 0.1667, 0.2061], ["N", 0.3333, 0.5, 0.2061], ["N", 0.5, 0.8333, 0.2061], ["N", 0.5, 0.3333, 0.2061], ["N", 0.6667, 0.6667, 0.2061], ["N", 0.8333, 1.0, 0.2061], ["N", 0.6667, 0.1667, 0.2061], ["N", 0.8333, 0.5, 0.2061], ["N", 0.0, 0.8333, 0.2061], ["N", 1.0, 0.3333, 0.2061], ["H", 0.3333, 1.0, 0.2252], ["H", 0.1667, 0.1667, 0.2252], ["H", 0.3333, 0.5, 0.2252], ["H", 0.5, 0.8333, 0.2252], ["H", 0.6667, 0.6667, 0.2252], ["H", 0.6667, 0.1667, 0.2252], ["H", 0.8333, 0.5, 0.2252], ["H", 0.0, 0.8333, 0.2252], ["H", 1.0, 0.3333, 0.2252], ["O", 0.9788, 0.9792, 0.5604], ["Ba", 0.6323, 0.4227, 0.7233], ["O", 0.9422, 0.3105, 0.6027], ["Al", 0.6675, 0.6768, 0.5681], ["O", 0.0561, 0.3962, 0.8291], ["O", 0.5894, 0.0136, 0.672], ["Ba", 0.3277, 0.9902, 0.5927], ["Al", 0.6571, 0.164, 0.9532], ["O", 0.9454, 0.3197, 0.6626], ["Ba", 0.0258, 0.5931, 0.6057], ["Ba", 0.9983, 0.8898, 0.7076], ["O", 0.3711, 0.0601, 0.9284], ["Al", 0.1498, 0.4392, 0.8582], ["Al", 0.2669, 0.8921, 0.732], ["O", 0.8367, 0.8758, 0.9221], ["O", 0.7775, 0.3149, 0.7606], ["O", 0.0133, 0.6396, 0.9063], ["Al", 0.8469, 0.846, 0.954], ["Ba", 0.871, 0.1071, 0.6848], ["Ba", 0.5968, 0.0423, 0.7721], ["O", 0.0043, 0.8201, 0.6582], ["O", 0.1207, 0.1374, 0.6866], ["Ba", 0.7263, 0.6791, 0.638], ["Al", 0.496, 0.6128, 0.7529], ["O", 0.3517, 0.4697, 0.9126], ["Al", 0.2393, 0.3475, 0.8911], ["O", 0.204, 0.8292, 0.9642], ["O", 0.406, 0.9752, 0.7108], ["O", 0.648, 0.811, 0.5556], ["Ba", 0.9188, 0.1303, 0.9252], ["O", 0.2734, 0.5637, 0.6769], ["Ba", 0.3923, 0.8843, 0.8406], ["O", 0.2837, 0.3945, 0.8582], ["Al", 0.5602, 0.1058, 0.6966], ["O", 0.3215, 0.8353, 0.7582], ["O", 0.4515, 0.067, 0.8086], ["O", 0.5228, 0.7569, 0.6486], ["O", 0.1308, 0.7394, 0.7164], ["O", 0.2502, 0.6605, 0.8038], ["O", 0.6295, 0.6863, 0.5987], ["O", 0.8263, 0.6808, 0.5592], ["O", 0.8701, 0.6631, 0.7425], ["O", 0.5777, 0.563, 0.7762], ["O", 0.6293, 0.2981, 0.965], ["Ba", 0.6777, 0.3833, 0.5762], ["Ba", 0.2204, 0.0041, 0.7887], ["Al", 0.1153, 0.5801, 0.8255], ["O", 0.1854, 0.2109, 0.8042], ["Ba", 0.5365, 0.7223, 0.9294], ["O", 0.9031, 0.4635, 0.716], ["Ba", 0.9674, 0.0711, 0.8293], ["O", 0.939, 0.8378, 0.8082], ["Al", 0.8437, 0.299, 0.7313], ["O", 0.6929, 0.8394, 0.9661], ["O", 0.902, 0.7455, 0.8622], ["O", 0.2024, 0.0666, 0.6265], ["O", 0.3411, 0.6371, 0.9647], ["O", 0.0812, 0.3618, 0.8877], ["O", 0.9057, 0.9892, 0.6333], ["O", 0.1459, 0.3657, 0.5605], ["Al", 0.3355, 0.6518, 0.6483], ["Ba", 0.2864, 0.0581, 0.6693], ["O", 0.992, 0.0053, 0.9651], ["O", 0.511, 0.0071, 0.9664], ["Ba", 0.0104, 0.3, 0.7788], ["O", 0.4018, 0.8535, 0.9207], ["O", 0.2055, 0.1789, 0.8962], ["O", 0.5475, 0.2449, 0.6841], ["O", 0.0633, 0.5785, 0.7628], ["Al", 0.3562, 0.9228, 0.9476], ["Ba", 0.3724, 0.6067, 0.5818], ["Ba", 0.3566, 0.4632, 0.8076], ["O", 0.9824, 0.6195, 0.8249], ["Ba", 0.2181, 0.365, 0.7105], ["O", 0.3805, 0.8229, 0.5508], ["O", 0.9737, 0.2525, 0.7316], ["O", 0.6539, 0.1303, 0.921], ["Ba", 0.4155, 0.3006, 0.9354], ["O", 0.4661, 0.0581, 0.8764], ["O", 0.4348, 0.1691, 0.557], ["Al", 0.9965, 0.7841, 0.8346], ["O", 0.1253, 0.8225, 0.5608], ["O", 0.9837, 0.8173, 0.6043], ["Ba", 0.4689, 0.7671, 0.7045], ["O", 0.334, 0.3292, 0.9787], ["O", 0.2463, 0.5524, 0.6223], ["Ba", 0.3403, 0.167, 0.8532], ["O", 0.1953, 0.6159, 0.8555], ["Al", 0.994, 0.612, 0.7357], ["Ba", 0.0502, 0.5835, 0.675], ["Ba", 0.721, 0.263, 0.6416], ["O", 0.7004, 0.1595, 0.7165], ["O", 0.1698, 0.923, 0.8404], ["Ba", 0.1067, 0.2753, 0.6331], ["O", 0.7678, 0.4794, 0.6177], ["Al", 0.9759, 0.3259, 0.5709], ["O", 0.8226, 0.0576, 0.7931], ["O", 0.3182, 0.5603, 0.7621], ["Ba", 0.171, 0.5837, 0.9262], ["O", 0.1875, 0.9895, 0.7391], ["O", 0.5887, 0.796, 0.7479], ["Ba", 0.8049, 0.5316, 0.7865], ["O", 0.8391, 0.6924, 0.9644], ["O", 0.9624, 0.4734, 0.5599], ["O", 0.482, 0.5339, 0.7234], ["O", 0.8311, 0.1782, 0.5578], ["O", 0.5354, 0.5107, 0.5576], ["O", 0.8185, 0.1884, 0.9648], ["Al", 0.5054, 0.9103, 0.6453], ["Ba", 0.0571, 0.8794, 0.9009], ["Al", 0.4831, 0.0319, 0.9074], ["O", 0.5579, 0.0163, 0.6186], ["Al", 0.2435, 0.665, 0.7707], ["O", 0.3183, 0.8076, 0.6482], ["Ba", 0.8135, 0.8522, 0.7696], ["Al", 0.9828, 0.8349, 0.572], ["Ba", 0.765, 0.9932, 0.5944], ["Ba", 0.8774, 0.5159, 0.8738], ["Al", 0.0283, 0.9308, 0.6314]]}, "definitions": "The barrier for holes is the channel's valence edge less the insulator's, and that for electrons is the insulator's conduction edge less the channel's. By our own rule, the glass's valence edge passes over one filled level for every 20 anions, which in oxides usually puts it 0.2 to 0.7 eV under the highest, and with nitrogen can put it further. Its conduction edge passes over up to as many empty levels that are spread over fewer than ten atoms.", "notes_on_the_results": {"known_limit": "Against 12 measured cases on GaN and SiC, ten of this method's conduction edges were within about 0.8 eV, as often high as low. MgO's was about 3 eV too low, and that of an oxide of Al and Ti 1.5 eV too high. So a change in the barrier for electrons between insulators was no better than predicting none. "}, "run_times": ["r²SCAN and HSE06 on the channel's crystal (4 atoms): 11 s on 16 vCPUs (Intel Xeon).", "melt, quench and vibrations of the glass with PET-MAD, 6 runs (99 atoms): 1,309 to 2,111 s each on 4 vCPUs (AMD EPYC).", "r²SCAN relaxation of the glass in the DFT code, 6 runs (99 atoms): 98 to 584 s each on 16 vCPUs (AMD EPYC).", "levels of the glass in the DFT code, once with HSE06 and twice with dielectric-dependent PBE0, 6 runs (99 atoms): 202 to 371 s each on 16 vCPUs (AMD EPYC).", "melt and quench of the insulator on the channel with PET-MAD, 10 runs (287 atoms): 1,217 to 4,203 s each on 16 vCPUs (AMD EPYC).", "r²SCAN relaxation of the stack in the DFT code, 10 runs (377 atoms): 624 to 1,492 s each on 16 vCPUs (AMD EPYC, Intel Xeon)."]}